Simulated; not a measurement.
{"material": "amorphous La₀.₈Mg₀.₂O₁.₄ on 4H-SiC", "family": "amorphous insulators on GaN and silicon carbide", "design": {"channel": "4H-SiC", "host": "La", "guest": "Mg", "share": 0.2, "nitrogen": 0}, "what": "one periodic stack of partly crystallised La₀.₈Mg₀.₂O₁.₄ and 4H-SiC(0001), with two interfaces", "formula": "La28Mg7C120H24O61Si120", "method": "Quenched from the melt with the learned potential PET-MAD, and partly relaxed in r²SCAN with the channel's inner planes held. The barriers use this stack's line-up, HSE06 edges for the channel, and dielectric-dependent PBE0 edges for the vibrating glass. The channel is two mirrored halves, whose backs are capped with hydrogen and face each other across a gap.", "check_against_measurements": {"summary": "Barriers for holes were compared with 18 photoemission values from three groups, mostly of simple oxides on GaN. A change of insulator within one group's values was 0.63 eV off, against 1.03 eV for predicting no change, but among the metal oxides alone it was hardly better than predicting no change. Barriers for electrons failed the same check (1.6 eV off, no better than no change), and oxynitrides, the interface's own dipole and the other properties are unchecked.", "properties": {"barrier for holes": {"bar": "missed, with an error in a change of 0.63 eV, where 0.5 was allowed and predicting no change gives 1.03", "least_change_taken_as_resolved": "0.65 eV"}}, "failed": {"barrier for electrons": "an error in a change of 1.63 eV, against a bar of 0.50 and 1.60 for predicting no change"}}, "known_limit": "Against 12 measured cases on GaN and SiC, ten of this method's conduction edges were within about 0.8 eV, as often high as low. MgO's was about 3 eV too low, and that of an oxide of Al and Ti 1.5 eV too high. So a change in the barrier for electrons between insulators was no better than predicting none.", "caveats": ["By our own rule, a cell is partly crystallised if its cations' strongest Bragg peak is over half a perfect crystal's. Glassy ones have 0.15 to 0.4 of it, and some lie between.", "The hybrid's gaps of these glasses can miss those of real films by about 2 eV either way. Silica's is 9.9 eV against a measured 8.9 (Afanas'ev and Stesmans, 2000), and MgO's barriers on GaN are 2.3 eV for holes and 0.1 for electrons, against a measured 1.2 and 2.8 (Supardan and colleagues, 2019)."], "quench_ps": 13.8, "partly_crystallised": true, "strongest_bragg_peak_of_the_cations": 0.616, "barriers_ev": {"electrons": 0.348, "holes": 1.708}, "r2scan_gap_at_one_k_point_ev": 1.624, "largest_force_left_ev_angstrom": 0.076, "structure_from_learned_potential": {"lattice_angstrom": [[9.228, 5.328, 0.0], [-9.228, 5.328, 0.0], [0.0, 0.0, 45.381]], "sites_fractional": [["Si", 0.0018, 0.4999, 0.6048], ["Si", 0.1654, 0.8359, 0.6023], ["Si", 0.0005, 0.0022, 0.6047], ["Si", 0.1659, 0.3323, 0.606], ["Si", 0.3353, 0.6653, 0.5979], ["Si", 0.3339, 0.1668, 0.6063], ["Si", 0.503, 0.5049, 0.6047], ["Si", 0.6691, 0.8353, 0.6059], ["Si", 0.4913, 0.9893, 0.603], ["Si", 0.6629, 0.3311, 0.6049], ["Si", 0.8333, 0.6692, 0.6048], ["Si", 0.8268, 0.1668, 0.605], ["C", 0.167, 0.6676, 0.5894], ["C", 0.3319, 0.0014, 0.5896], ["C", 0.1683, 0.1678, 0.5911], ["C", 0.3322, 0.4961, 0.5898], ["C", 0.5034, 0.8315, 0.5887], ["C", 0.4986, 0.3346, 0.5911], ["C", 0.6682, 0.6691, 0.5903], ["C", 0.8331, 0.0022, 0.5909], ["C", 0.6598, 0.1627, 0.5904], ["C", 0.8334, 0.4999, 0.5913], ["C", 0.998, 0.8342, 0.5898], ["C", 0.9989, 0.3322, 0.5911], ["Si", 0.1665, 0.6666, 0.5477], ["Si", 0.3332, 0.0012, 0.5483], ["Si", 0.167, 0.167, 0.5492], ["Si", 0.333, 0.4987, 0.5481], ["Si", 0.5013, 0.8333, 0.5476], ["Si", 0.4996, 0.3333, 0.5491], ["Si", 0.6672, 0.6673, 0.5488], ["Si", 0.8333, 0.0004, 0.5491], ["Si", 0.6655, 0.1661, 0.5488], ["Si", 0.833, 0.4998, 0.5491], ["Si", 0.9991, 0.8336, 0.5484], ["Si", 0.9996, 0.3326, 0.5491], ["C", 0.1667, 0.5, 0.5346], ["C", 0.3333, 0.8333, 0.5346], ["C", 0.1667, 1.0, 0.5346], ["C", 0.3333, 0.3333, 0.5346], ["C", 0.5, 0.6667, 0.5346], ["C", 0.5, 0.1667, 0.5346], ["C", 0.6667, 0.5, 0.5346], ["C", 0.8333, 0.8333, 0.5346], ["C", 0.6667, 1.0, 0.5346], ["C", 0.8333, 0.3333, 0.5346], ["C", 0.0, 0.6667, 0.5346], ["C", 0.0, 0.1667, 0.5346], ["Si", 0.1667, 0.5, 0.4929], ["Si", 0.3333, 0.8333, 0.4929], ["Si", 0.1667, 1.0, 0.4929], ["Si", 0.3333, 0.3333, 0.4929], ["Si", 0.5, 0.6667, 0.4929], ["Si", 0.5, 0.1667, 0.4929], ["Si", 0.6667, 0.5, 0.4929], ["Si", 0.8333, 0.8333, 0.4929], ["Si", 0.6667, 1.0, 0.4929], ["Si", 0.8333, 0.3333, 0.4929], ["Si", 0.0, 0.6667, 0.4929], ["Si", 0.0, 0.1667, 0.4929], ["C", 0.1667, 0.6667, 0.479], ["C", 0.3333, 0.0, 0.479], ["C", 0.1667, 0.1667, 0.479], ["C", 0.3333, 0.5, 0.479], ["C", 0.5, 0.8333, 0.479], ["C", 0.5, 0.3333, 0.479], ["C", 0.6667, 0.6667, 0.479], ["C", 0.8333, 0.0, 0.479], ["C", 0.6667, 0.1667, 0.479], ["C", 0.8333, 0.5, 0.479], ["C", 0.0, 0.8333, 0.479], ["C", 0.0, 0.3333, 0.479], ["Si", 0.1667, 0.6667, 0.4374], ["Si", 0.3333, 0.0, 0.4374], ["Si", 0.1667, 0.1667, 0.4374], ["Si", 0.3333, 0.5, 0.4374], ["Si", 0.5, 0.8333, 0.4374], ["Si", 0.5, 0.3333, 0.4374], ["Si", 0.6667, 0.6667, 0.4374], ["Si", 0.8333, 0.0, 0.4374], ["Si", 0.6667, 0.1667, 0.4374], ["Si", 0.8333, 0.5, 0.4374], ["Si", 0.0, 0.8333, 0.4374], ["Si", 0.0, 0.3333, 0.4374], ["C", 1.0, 0.5, 0.4237], ["C", 0.1667, 0.8333, 0.4237], ["C", 0.0, 0.0, 0.4237], ["C", 0.1667, 0.3333, 0.4237], ["C", 0.3333, 0.6667, 0.4237], ["C", 0.3333, 0.1667, 0.4237], ["C", 0.5, 0.5, 0.4237], ["C", 0.6667, 0.8333, 0.4237], ["C", 0.5, 1.0, 0.4237], ["C", 0.6667, 0.3333, 0.4237], ["C", 0.8333, 0.6667, 0.4237], ["C", 0.8333, 0.1667, 0.4237], ["Si", 1.0, 0.5, 0.3819], ["Si", 0.1667, 0.8333, 0.3819], ["Si", 0.0, 0.0, 0.3819], ["Si", 0.1667, 0.3333, 0.3819], ["Si", 0.3333, 0.6667, 0.3819], ["Si", 0.3333, 0.1667, 0.3819], ["Si", 0.5, 0.5, 0.3819], ["Si", 0.6667, 0.8333, 0.3819], ["Si", 0.5, 1.0, 0.3819], ["Si", 0.6667, 0.3333, 0.3819], ["Si", 0.8333, 0.6667, 0.3819], ["Si", 0.8333, 0.1667, 0.3819], ["C", 0.1667, 0.6667, 0.368], ["C", 0.3333, 0.0, 0.368], ["C", 0.1667, 0.1667, 0.368], ["C", 0.3333, 0.5, 0.368], ["C", 0.5, 0.8333, 0.368], ["C", 0.5, 0.3333, 0.368], ["C", 0.6667, 0.6667, 0.368], ["C", 0.8333, 0.0, 0.368], ["C", 0.6667, 0.1667, 0.368], ["C", 0.8333, 0.5, 0.368], ["C", 0.0, 0.8333, 0.368], ["C", 0.0, 0.3333, 0.368], ["H", 0.1667, 0.6667, 0.3445], ["H", 0.3333, 0.0, 0.3445], ["H", 0.1667, 0.1667, 0.3445], ["H", 0.3333, 0.5, 0.3445], ["H", 0.5, 0.8333, 0.3445], ["H", 0.5, 0.3333, 0.3445], ["H", 0.6667, 0.6667, 0.3445], ["H", 0.8333, 0.0, 0.3445], ["H", 0.6667, 0.1667, 0.3445], ["H", 0.8333, 0.5, 0.3445], ["H", 0.0, 0.8333, 0.3445], ["H", 0.0, 0.3333, 0.3445], ["Si", 0.004, 0.5022, 0.9987], ["Si", 0.1666, 0.8343, 0.9977], ["Si", 0.0033, 0.0046, 0.9994], ["Si", 0.1676, 0.3358, 0.9981], ["Si", 0.3386, 0.6677, 0.9983], ["Si", 0.336, 0.1718, 0.9975], ["Si", 0.5061, 0.505, 0.0], ["Si", 0.6703, 0.834, 0.0054], ["Si", 0.5016, 0.0002, 0.9993], ["Si", 0.6672, 0.3315, 0.9999], ["Si", 0.8387, 0.6756, 0.9989], ["Si", 0.8303, 0.1635, 0.9995], ["C", 0.1713, 0.6693, 0.0126], ["C", 0.3344, 0.0024, 0.0119], ["C", 0.1699, 0.1707, 0.0129], ["C", 0.3354, 0.5012, 0.0131], ["C", 0.5008, 0.8343, 0.0142], ["C", 0.5018, 0.3352, 0.0134], ["C", 0.6712, 0.6679, 0.0151], ["C", 0.8372, 0.0027, 0.0148], ["C", 0.6664, 0.1651, 0.0142], ["C", 0.8355, 0.5034, 0.0125], ["C", 0.0042, 0.8379, 0.0135], ["C", 0.9992, 0.3327, 0.0128], ["Si", 0.1675, 0.6673, 0.0546], ["Si", 0.3332, 0.0005, 0.0545], ["Si", 0.1677, 0.1676, 0.0548], ["Si", 0.3331, 0.4999, 0.0549], ["Si", 0.4997, 0.8333, 0.0559], ["Si", 0.4997, 0.3332, 0.055], ["Si", 0.6677, 0.6667, 0.0562], ["Si", 0.8341, 0.0005, 0.0561], ["Si", 0.6665, 0.1664, 0.0554], ["Si", 0.8339, 0.5008, 0.0547], ["Si", 0.001, 0.8341, 0.055], ["Si", 0.9999, 0.3332, 0.0548], ["C", 0.1667, 0.5, 0.0692], ["C", 0.3333, 0.8333, 0.0692], ["C", 0.1667, 1.0, 0.0692], ["C", 0.3333, 0.3333, 0.0692], ["C", 0.5, 0.6667, 0.0692], ["C", 0.5, 0.1667, 0.0692], ["C", 0.6667, 0.5, 0.0692], ["C", 0.8333, 0.8333, 0.0692], ["C", 0.6667, 1.0, 0.0692], ["C", 0.8333, 0.3333, 0.0692], ["C", 0.0, 0.6667, 0.0692], ["C", 0.0, 0.1667, 0.0692], ["Si", 0.1667, 0.5, 0.111], ["Si", 0.3333, 0.8333, 0.111], ["Si", 0.1667, 1.0, 0.111], ["Si", 0.3333, 0.3333, 0.111], ["Si", 0.5, 0.6667, 0.111], ["Si", 0.5, 0.1667, 0.111], ["Si", 0.6667, 0.5, 0.111], ["Si", 0.8333, 0.8333, 0.111], ["Si", 0.6667, 1.0, 0.111], ["Si", 0.8333, 0.3333, 0.111], ["Si", 0.0, 0.6667, 0.111], ["Si", 0.0, 0.1667, 0.111], ["C", 0.1667, 0.6667, 0.1249], ["C", 0.3333, 0.0, 0.1249], ["C", 0.1667, 0.1667, 0.1249], ["C", 0.3333, 0.5, 0.1249], ["C", 0.5, 0.8333, 0.1249], ["C", 0.5, 0.3333, 0.1249], ["C", 0.6667, 0.6667, 0.1249], ["C", 0.8333, 0.0, 0.1249], ["C", 0.6667, 0.1667, 0.1249], ["C", 0.8333, 0.5, 0.1249], ["C", 0.0, 0.8333, 0.1249], ["C", 0.0, 0.3333, 0.1249], ["Si", 0.1667, 0.6667, 0.1665], ["Si", 0.3333, 0.0, 0.1665], ["Si", 0.1667, 0.1667, 0.1665], ["Si", 0.3333, 0.5, 0.1665], ["Si", 0.5, 0.8333, 0.1665], ["Si", 0.5, 0.3333, 0.1665], ["Si", 0.6667, 0.6667, 0.1665], ["Si", 0.8333, 0.0, 0.1665], ["Si", 0.6667, 0.1667, 0.1665], ["Si", 0.8333, 0.5, 0.1665], ["Si", 0.0, 0.8333, 0.1665], ["Si", 0.0, 0.3333, 0.1665], ["C", 1.0, 0.5, 0.1802], ["C", 0.1667, 0.8333, 0.1802], ["C", 0.0, 0.0, 0.1802], ["C", 0.1667, 0.3333, 0.1802], ["C", 0.3333, 0.6667, 0.1802], ["C", 0.3333, 0.1667, 0.1802], ["C", 0.5, 0.5, 0.1802], ["C", 0.6667, 0.8333, 0.1802], ["C", 0.5, 1.0, 0.1802], ["C", 0.6667, 0.3333, 0.1802], ["C", 0.8333, 0.6667, 0.1802], ["C", 0.8333, 0.1667, 0.1802], ["Si", 1.0, 0.5, 0.2219], ["Si", 0.1667, 0.8333, 0.2219], ["Si", 0.0, 0.0, 0.2219], ["Si", 0.1667, 0.3333, 0.2219], ["Si", 0.3333, 0.6667, 0.2219], ["Si", 0.3333, 0.1667, 0.2219], ["Si", 0.5, 0.5, 0.2219], ["Si", 0.6667, 0.8333, 0.2219], ["Si", 0.5, 1.0, 0.2219], ["Si", 0.6667, 0.3333, 0.2219], ["Si", 0.8333, 0.6667, 0.2219], ["Si", 0.8333, 0.1667, 0.2219], ["C", 0.1667, 0.6667, 0.2358], ["C", 0.3333, 0.0, 0.2358], ["C", 0.1667, 0.1667, 0.2358], ["C", 0.3333, 0.5, 0.2358], ["C", 0.5, 0.8333, 0.2358], ["C", 0.5, 0.3333, 0.2358], ["C", 0.6667, 0.6667, 0.2358], ["C", 0.8333, 0.0, 0.2358], ["C", 0.6667, 0.1667, 0.2358], ["C", 0.8333, 0.5, 0.2358], ["C", 0.0, 0.8333, 0.2358], ["C", 0.0, 0.3333, 0.2358], ["H", 0.1667, 0.6667, 0.2594], ["H", 0.3333, 0.0, 0.2594], ["H", 0.1667, 0.1667, 0.2594], ["H", 0.3333, 0.5, 0.2594], ["H", 0.5, 0.8333, 0.2594], ["H", 0.5, 0.3333, 0.2594], ["H", 0.6667, 0.6667, 0.2594], ["H", 0.8333, 0.0, 0.2594], ["H", 0.6667, 0.1667, 0.2594], ["H", 0.8333, 0.5, 0.2594], ["H", 0.0, 0.8333, 0.2594], ["H", 0.0, 0.3333, 0.2594], ["La", 0.832, 0.8594, 0.7471], ["O", 0.1573, 0.829, 0.9616], ["La", 0.0455, 0.9272, 0.9234], ["O", 0.0079, 0.4645, 0.9051], ["O", 0.0193, 0.5136, 0.6403], ["O", 0.157, 0.1944, 0.9025], ["La", 0.2112, 0.6203, 0.8076], ["O", 0.2167, 0.6832, 0.8674], ["O", 0.0719, 0.9731, 0.7644], ["O", 0.2805, 0.9397, 0.9056], ["O", 0.063, 0.6772, 0.692], ["O", 0.5157, 0.0182, 0.7701], ["O", 0.839, 0.9571, 0.9096], ["O", 0.505, 0.7943, 0.896], ["O", 0.9142, 0.674, 0.8927], ["La", 0.5491, 0.1091, 0.6738], ["Mg", 0.6374, 0.6599, 0.8022], ["O", 0.3843, 0.2545, 0.7665], ["O", 0.3046, 0.5917, 0.7034], ["O", 0.3393, 0.1659, 0.6427], ["La", 0.7537, 0.1919, 0.7435], ["O", 0.5238, 0.5249, 0.9649], ["O", 0.8268, 0.4276, 0.722], ["O", 0.9967, 0.0118, 0.964], ["O", 0.6673, 0.0789, 0.8322], ["Mg", 0.5746, 0.9187, 0.7998], ["O", 0.6123, 0.5332, 0.6975], ["La", 0.2072, 0.6895, 0.9273], ["O", 0.2545, 0.7284, 0.759], ["O", 0.9756, 0.0824, 0.8387], ["La", 0.7329, 0.93, 0.8644], ["O", 0.6586, 0.3258, 0.6409], ["Mg", 0.3819, 0.643, 0.8665], ["O", 0.8773, 0.0899, 0.7714], ["O", 0.8423, 0.6939, 0.9632], ["O", 0.5862, 0.3933, 0.9114], ["La", 0.6232, 0.4357, 0.7422], ["Mg", 0.9984, 0.5696, 0.8682], ["Mg", 0.6828, 0.6928, 0.6658], ["O", 0.2029, 0.1387, 0.7072], ["O", 0.246, 0.0241, 0.8296], ["Mg", 0.8182, 0.5186, 0.8061], ["O", 0.006, 0.0061, 0.6405], ["O", 0.9932, 0.2621, 0.7163], ["O", 0.6707, 0.8383, 0.6415], ["O", 0.5991, 0.7786, 0.7725], ["O", 0.8205, 0.4132, 0.8465], ["O", 0.5043, 0.2118, 0.8601], ["La", 0.8236, 0.5109, 0.9337], ["O", 0.4535, 0.7663, 0.8291], ["O", 0.8093, 0.1696, 0.6407], ["La", 0.6505, 0.5152, 0.8664], ["O", 0.1674, 0.3408, 0.962], ["O", 0.5064, 0.9892, 0.9633], ["La", 0.8372, 0.5021, 0.6728], ["O", 0.3491, 0.9125, 0.6987], ["La", 0.6376, 0.8849, 0.9399], ["La", 0.8918, 0.0847, 0.6765], ["O", 0.4111, 0.4795, 0.8759], ["La", 0.9672, 0.2425, 0.9249], ["Mg", 0.6942, 0.2267, 0.8652], ["La", 0.2242, 0.2462, 0.8549], ["La", 0.3623, 0.9335, 0.8607], ["La", 0.3198, 0.0309, 0.7429], ["O", 0.7948, 0.6627, 0.7757], ["La", 0.5127, 0.2169, 0.808], ["O", 0.3588, 0.6781, 0.9623], ["O", 0.1634, 0.8314, 0.6378], ["La", 0.1285, 0.2202, 0.7523], ["O", 0.7536, 0.7556, 0.8375], ["O", 0.5352, 0.2099, 0.719], ["O", 0.596, 0.4644, 0.8153], ["O", 0.5058, 0.5208, 0.6404], ["O", 0.1783, 0.3405, 0.6418], ["O", 0.4611, 0.9454, 0.6376], ["La", 0.0969, 0.915, 0.6775], ["La", 0.502, 0.1485, 0.9277], ["La", 0.9235, 0.2534, 0.8144], ["O", 0.7417, 0.3371, 0.7829], ["La", 0.2599, 0.7012, 0.6624], ["La", 0.3494, 0.3533, 0.6752], ["La", 0.0076, 0.8793, 0.8151], ["O", 0.6713, 0.0112, 0.7061], ["O", 0.8312, 0.675, 0.641], ["O", 0.0855, 0.4076, 0.7749], ["O", 0.664, 0.3159, 0.9644], ["O", 0.0212, 0.6651, 0.8185], ["O", 0.0111, 0.5058, 0.9629], ["La", 0.3696, 0.396, 0.9295], ["O", 0.7001, 0.1333, 0.9012], ["O", 0.8577, 0.854, 0.6961], ["La", 0.4608, 0.8, 0.732], ["O", 0.8136, 0.1379, 0.964], ["La", 0.0811, 0.529, 0.7305], ["O", 0.153, 0.4027, 0.8349], ["O", 0.3425, 0.1834, 0.9612]]}, "structure_after_r2scan": {"lattice_angstrom": [[9.228, 5.328, 0.0], [-9.228, 5.328, 0.0], [0.0, 0.0, 45.381]], "sites_fractional": [["Si", 0.999, 0.4964, 0.6045], ["Si", 0.165, 0.836, 0.6025], ["Si", 0.0002, 0.0012, 0.6049], ["Si", 0.1638, 0.3314, 0.6057], ["Si", 0.3351, 0.6652, 0.5935], ["Si", 0.3333, 0.1661, 0.6065], ["Si", 0.5028, 0.5036, 0.6048], ["Si", 0.6697, 0.8333, 0.6059], ["Si", 0.4904, 0.9886, 0.6031], ["Si", 0.6614, 0.3286, 0.605], ["Si", 0.8325, 0.667, 0.6048], ["Si", 0.8261, 0.1655, 0.6051], ["C", 0.1664, 0.6663, 0.5897], ["C", 0.3313, 0.0007, 0.5897], ["C", 0.1675, 0.1672, 0.5912], ["C", 0.3319, 0.4965, 0.59], ["C", 0.5035, 0.8309, 0.5887], ["C", 0.498, 0.3339, 0.5912], ["C", 0.6674, 0.6676, 0.5903], ["C", 0.8326, 0.0011, 0.5911], ["C", 0.6592, 0.1612, 0.5905], ["C", 0.8321, 0.498, 0.5913], ["C", 0.9976, 0.833, 0.59], ["C", 0.9975, 0.3306, 0.5909], ["Si", 0.1657, 0.6665, 0.5473], ["Si", 0.3331, 0.0016, 0.5485], ["Si", 0.1666, 0.1665, 0.5494], ["Si", 0.3331, 0.4981, 0.5476], ["Si", 0.5022, 0.8339, 0.5471], ["Si", 0.4998, 0.3332, 0.5493], ["Si", 0.6675, 0.667, 0.5489], ["Si", 0.8335, 0.0001, 0.5493], ["Si", 0.6651, 0.1659, 0.5489], ["Si", 0.8324, 0.499, 0.5492], ["Si", 0.9992, 0.8338, 0.5486], ["Si", 0.9988, 0.3317, 0.5491], ["C", 0.1667, 0.5, 0.5346], ["C", 0.3333, 0.8333, 0.5346], ["C", 0.1667, 1.0, 0.5346], ["C", 0.3333, 0.3333, 0.5346], ["C", 0.5, 0.6667, 0.5346], ["C", 0.5, 0.1667, 0.5346], ["C", 0.6667, 0.5, 0.5346], ["C", 0.8333, 0.8333, 0.5346], ["C", 0.6667, 1.0, 0.5346], ["C", 0.8333, 0.3333, 0.5346], ["C", 0.0, 0.6667, 0.5346], ["C", 0.0, 0.1667, 0.5346], ["Si", 0.1667, 0.5, 0.4929], ["Si", 0.3333, 0.8333, 0.4929], ["Si", 0.1667, 1.0, 0.4929], ["Si", 0.3333, 0.3333, 0.4929], ["Si", 0.5, 0.6667, 0.4929], ["Si", 0.5, 0.1667, 0.4929], ["Si", 0.6667, 0.5, 0.4929], ["Si", 0.8333, 0.8333, 0.4929], ["Si", 0.6667, 1.0, 0.4929], ["Si", 0.8333, 0.3333, 0.4929], ["Si", 0.0, 0.6667, 0.4929], ["Si", 0.0, 0.1667, 0.4929], ["C", 0.1667, 0.6667, 0.479], ["C", 0.3333, 0.0, 0.479], ["C", 0.1667, 0.1667, 0.479], ["C", 0.3333, 0.5, 0.479], ["C", 0.5, 0.8333, 0.479], ["C", 0.5, 0.3333, 0.479], ["C", 0.6667, 0.6667, 0.479], ["C", 0.8333, 0.0, 0.479], ["C", 0.6667, 0.1667, 0.479], ["C", 0.8333, 0.5, 0.479], ["C", 0.0, 0.8333, 0.479], ["C", 0.0, 0.3333, 0.479], ["Si", 0.1667, 0.6667, 0.4374], ["Si", 0.3333, 0.0, 0.4374], ["Si", 0.1667, 0.1667, 0.4374], ["Si", 0.3333, 0.5, 0.4374], ["Si", 0.5, 0.8333, 0.4374], ["Si", 0.5, 0.3333, 0.4374], ["Si", 0.6667, 0.6667, 0.4374], ["Si", 0.8333, 0.0, 0.4374], ["Si", 0.6667, 0.1667, 0.4374], ["Si", 0.8333, 0.5, 0.4374], ["Si", 0.0, 0.8333, 0.4374], ["Si", 0.0, 0.3333, 0.4374], ["C", 1.0, 0.5, 0.4237], ["C", 0.1667, 0.8333, 0.4237], ["C", 0.0, 0.0, 0.4237], ["C", 0.1667, 0.3333, 0.4237], ["C", 0.3333, 0.6667, 0.4237], ["C", 0.3333, 0.1667, 0.4237], ["C", 0.5, 0.5, 0.4237], ["C", 0.6667, 0.8333, 0.4237], ["C", 0.5, 1.0, 0.4237], ["C", 0.6667, 0.3333, 0.4237], ["C", 0.8333, 0.6667, 0.4237], ["C", 0.8333, 0.1667, 0.4237], ["Si", 1.0, 0.5, 0.3819], ["Si", 0.1667, 0.8333, 0.3819], ["Si", 0.0, 0.0, 0.3819], ["Si", 0.1667, 0.3333, 0.3819], ["Si", 0.3333, 0.6667, 0.3819], ["Si", 0.3333, 0.1667, 0.3819], ["Si", 0.5, 0.5, 0.3819], ["Si", 0.6667, 0.8333, 0.3819], ["Si", 0.5, 1.0, 0.3819], ["Si", 0.6667, 0.3333, 0.3819], ["Si", 0.8333, 0.6667, 0.3819], ["Si", 0.8333, 0.1667, 0.3819], ["C", 0.1667, 0.6667, 0.368], ["C", 0.3333, 0.0, 0.368], ["C", 0.1667, 0.1667, 0.368], ["C", 0.3333, 0.5, 0.368], ["C", 0.5, 0.8333, 0.368], ["C", 0.5, 0.3333, 0.368], ["C", 0.6667, 0.6667, 0.368], ["C", 0.8333, 0.0, 0.368], ["C", 0.6667, 0.1667, 0.368], ["C", 0.8333, 0.5, 0.368], ["C", 0.0, 0.8333, 0.368], ["C", 0.0, 0.3333, 0.368], ["H", 0.1667, 0.6667, 0.3445], ["H", 0.3333, 0.0, 0.3445], ["H", 0.1667, 0.1667, 0.3445], ["H", 0.3333, 0.5, 0.3445], ["H", 0.5, 0.8333, 0.3445], ["H", 0.5, 0.3333, 0.3445], ["H", 0.6667, 0.6667, 0.3445], ["H", 0.8333, 0.0, 0.3445], ["H", 0.6667, 0.1667, 0.3445], ["H", 0.8333, 0.5, 0.3445], ["H", 0.0, 0.8333, 0.3445], ["H", 0.0, 0.3333, 0.3445], ["Si", 0.0018, 0.5006, 0.9992], ["Si", 0.1652, 0.8321, 0.998], ["Si", 0.0026, 0.0025, 0.9995], ["Si", 0.1647, 0.3332, 0.9981], ["Si", 0.335, 0.6641, 0.9986], ["Si", 0.3339, 0.1696, 0.998], ["Si", 0.5026, 0.503, 0.9996], ["Si", 0.6694, 0.8336, 0.0104], ["Si", 0.4999, 0.0003, 0.9998], ["Si", 0.6635, 0.3282, 0.0002], ["Si", 0.8383, 0.6738, 0.9987], ["Si", 0.8274, 0.1626, 0.9999], ["C", 0.1697, 0.6677, 0.013], ["C", 0.3327, 0.0005, 0.0123], ["C", 0.1679, 0.1689, 0.013], ["C", 0.3331, 0.4991, 0.0131], ["C", 0.5001, 0.8326, 0.0139], ["C", 0.4999, 0.3346, 0.0135], ["C", 0.6696, 0.6669, 0.0146], ["C", 0.8358, 0.0012, 0.0149], ["C", 0.6646, 0.164, 0.0147], ["C", 0.8329, 0.5014, 0.0124], ["C", 0.0025, 0.836, 0.0136], ["C", 0.9975, 0.3311, 0.0129], ["Si", 0.167, 0.6665, 0.0547], ["Si", 0.3329, 0.0007, 0.0545], ["Si", 0.1676, 0.1672, 0.0547], ["Si", 0.3321, 0.4988, 0.0548], ["Si", 0.4988, 0.833, 0.0564], ["Si", 0.499, 0.3329, 0.0549], ["Si", 0.6673, 0.6655, 0.0566], ["Si", 0.8349, 0.0012, 0.0567], ["Si", 0.6662, 0.1666, 0.0556], ["Si", 0.8336, 0.5005, 0.0546], ["Si", 0.0012, 0.8338, 0.055], ["Si", 0.9995, 0.3331, 0.0547], ["C", 0.1667, 0.5, 0.0692], ["C", 0.3333, 0.8333, 0.0692], ["C", 0.1667, 1.0, 0.0692], ["C", 0.3333, 0.3333, 0.0692], ["C", 0.5, 0.6667, 0.0692], ["C", 0.5, 0.1667, 0.0692], ["C", 0.6667, 0.5, 0.0692], ["C", 0.8333, 0.8333, 0.0692], ["C", 0.6667, 1.0, 0.0692], ["C", 0.8333, 0.3333, 0.0692], ["C", 0.0, 0.6667, 0.0692], ["C", 0.0, 0.1667, 0.0692], ["Si", 0.1667, 0.5, 0.111], ["Si", 0.3333, 0.8333, 0.111], ["Si", 0.1667, 1.0, 0.111], ["Si", 0.3333, 0.3333, 0.111], ["Si", 0.5, 0.6667, 0.111], ["Si", 0.5, 0.1667, 0.111], ["Si", 0.6667, 0.5, 0.111], ["Si", 0.8333, 0.8333, 0.111], ["Si", 0.6667, 1.0, 0.111], ["Si", 0.8333, 0.3333, 0.111], ["Si", 0.0, 0.6667, 0.111], ["Si", 0.0, 0.1667, 0.111], ["C", 0.1667, 0.6667, 0.1249], ["C", 0.3333, 0.0, 0.1249], ["C", 0.1667, 0.1667, 0.1249], ["C", 0.3333, 0.5, 0.1249], ["C", 0.5, 0.8333, 0.1249], ["C", 0.5, 0.3333, 0.1249], ["C", 0.6667, 0.6667, 0.1249], ["C", 0.8333, 0.0, 0.1249], ["C", 0.6667, 0.1667, 0.1249], ["C", 0.8333, 0.5, 0.1249], ["C", 0.0, 0.8333, 0.1249], ["C", 0.0, 0.3333, 0.1249], ["Si", 0.1667, 0.6667, 0.1665], ["Si", 0.3333, 0.0, 0.1665], ["Si", 0.1667, 0.1667, 0.1665], ["Si", 0.3333, 0.5, 0.1665], ["Si", 0.5, 0.8333, 0.1665], ["Si", 0.5, 0.3333, 0.1665], ["Si", 0.6667, 0.6667, 0.1665], ["Si", 0.8333, 0.0, 0.1665], ["Si", 0.6667, 0.1667, 0.1665], ["Si", 0.8333, 0.5, 0.1665], ["Si", 0.0, 0.8333, 0.1665], ["Si", 0.0, 0.3333, 0.1665], ["C", 1.0, 0.5, 0.1802], ["C", 0.1667, 0.8333, 0.1802], ["C", 0.0, 0.0, 0.1802], ["C", 0.1667, 0.3333, 0.1802], ["C", 0.3333, 0.6667, 0.1802], ["C", 0.3333, 0.1667, 0.1802], ["C", 0.5, 0.5, 0.1802], ["C", 0.6667, 0.8333, 0.1802], ["C", 0.5, 1.0, 0.1802], ["C", 0.6667, 0.3333, 0.1802], ["C", 0.8333, 0.6667, 0.1802], ["C", 0.8333, 0.1667, 0.1802], ["Si", 1.0, 0.5, 0.2219], ["Si", 0.1667, 0.8333, 0.2219], ["Si", 0.0, 0.0, 0.2219], ["Si", 0.1667, 0.3333, 0.2219], ["Si", 0.3333, 0.6667, 0.2219], ["Si", 0.3333, 0.1667, 0.2219], ["Si", 0.5, 0.5, 0.2219], ["Si", 0.6667, 0.8333, 0.2219], ["Si", 0.5, 1.0, 0.2219], ["Si", 0.6667, 0.3333, 0.2219], ["Si", 0.8333, 0.6667, 0.2219], ["Si", 0.8333, 0.1667, 0.2219], ["C", 0.1667, 0.6667, 0.2358], ["C", 0.3333, 0.0, 0.2358], ["C", 0.1667, 0.1667, 0.2358], ["C", 0.3333, 0.5, 0.2358], ["C", 0.5, 0.8333, 0.2358], ["C", 0.5, 0.3333, 0.2358], ["C", 0.6667, 0.6667, 0.2358], ["C", 0.8333, 0.0, 0.2358], ["C", 0.6667, 0.1667, 0.2358], ["C", 0.8333, 0.5, 0.2358], ["C", 0.0, 0.8333, 0.2358], ["C", 0.0, 0.3333, 0.2358], ["H", 0.1667, 0.6667, 0.2594], ["H", 0.3333, 0.0, 0.2594], ["H", 0.1667, 0.1667, 0.2594], ["H", 0.3333, 0.5, 0.2594], ["H", 0.5, 0.8333, 0.2594], ["H", 0.5, 0.3333, 0.2594], ["H", 0.6667, 0.6667, 0.2594], ["H", 0.8333, 0.0, 0.2594], ["H", 0.6667, 0.1667, 0.2594], ["H", 0.8333, 0.5, 0.2594], ["H", 0.0, 0.8333, 0.2594], ["H", 0.0, 0.3333, 0.2594], ["La", 0.818, 0.833, 0.7468], ["O", 0.1542, 0.8237, 0.9621], ["La", 0.0308, 0.905, 0.9252], ["O", 0.9858, 0.4333, 0.9063], ["O", 0.0168, 0.5106, 0.64], ["O", 0.1494, 0.1742, 0.9038], ["La", 0.196, 0.5947, 0.8067], ["O", 0.2004, 0.6569, 0.8705], ["O", 0.0594, 0.9467, 0.7634], ["O", 0.2658, 0.918, 0.906], ["O", 0.0602, 0.6634, 0.6921], ["O", 0.5014, 0.9928, 0.7714], ["O", 0.8222, 0.9321, 0.9106], ["O", 0.4891, 0.764, 0.8978], ["O", 0.898, 0.6493, 0.8931], ["La", 0.5361, 0.1014, 0.674], ["Mg", 0.6252, 0.632, 0.8018], ["O", 0.3709, 0.2296, 0.7671], ["O", 0.2983, 0.5705, 0.7017], ["O", 0.3388, 0.1643, 0.6429], ["La", 0.7439, 0.1688, 0.744], ["O", 0.5214, 0.527, 0.9644], ["O", 0.8173, 0.4059, 0.7206], ["O", 0.9929, 0.0099, 0.9642], ["O", 0.6567, 0.0528, 0.8329], ["Mg", 0.5599, 0.8913, 0.8004], ["O", 0.6038, 0.5177, 0.698], ["La", 0.1935, 0.6701, 0.9276], ["O", 0.2427, 0.6999, 0.758], ["O", 0.9618, 0.0573, 0.8401], ["La", 0.72, 0.9038, 0.8649], ["O", 0.6554, 0.3203, 0.641], ["Mg", 0.3635, 0.6156, 0.8669], ["O", 0.8641, 0.0605, 0.7723], ["O", 0.8402, 0.6902, 0.963], ["O", 0.5757, 0.3749, 0.9117], ["La", 0.6129, 0.4121, 0.7425], ["Mg", 0.9826, 0.5409, 0.8693], ["Mg", 0.6749, 0.6806, 0.6653], ["O", 0.2013, 0.1263, 0.7071], ["O", 0.2293, 0.0001, 0.8295], ["Mg", 0.8071, 0.4934, 0.8063], ["O", 0.0044, 0.003, 0.6408], ["O", 0.9806, 0.2349, 0.7164], ["O", 0.6701, 0.8345, 0.6416], ["O", 0.582, 0.7501, 0.7728], ["O", 0.8066, 0.3848, 0.8469], ["O", 0.4902, 0.1851, 0.861], ["La", 0.8119, 0.495, 0.9348], ["O", 0.4312, 0.744, 0.83], ["O", 0.8098, 0.1681, 0.6408], ["La", 0.6378, 0.489, 0.8662], ["O", 0.1633, 0.3374, 0.9619], ["O", 0.501, 0.984, 0.964], ["La", 0.8321, 0.4956, 0.6725], ["O", 0.3394, 0.8963, 0.6979], ["La", 0.6155, 0.866, 0.9393], ["La", 0.8697, 0.06, 0.676], ["O", 0.3986, 0.4558, 0.8765], ["La", 0.9575, 0.2169, 0.9258], ["Mg", 0.6795, 0.1979, 0.8659], ["La", 0.2134, 0.2221, 0.8558], ["La", 0.3425, 0.9062, 0.8609], ["La", 0.3096, 0.0064, 0.7436], ["O", 0.7823, 0.6373, 0.7757], ["La", 0.5014, 0.1912, 0.8084], ["O", 0.3555, 0.6757, 0.9627], ["O", 0.1624, 0.8275, 0.638], ["La", 0.1183, 0.1942, 0.7521], ["O", 0.7385, 0.7305, 0.8371], ["O", 0.528, 0.1858, 0.721], ["O", 0.5835, 0.438, 0.8153], ["O", 0.5021, 0.5191, 0.6405], ["O", 0.18, 0.3469, 0.6413], ["O", 0.4598, 0.9391, 0.6375], ["La", 0.0913, 0.9066, 0.6776], ["La", 0.4864, 0.1306, 0.9276], ["La", 0.9118, 0.2258, 0.8147], ["O", 0.7297, 0.3127, 0.7829], ["La", 0.2497, 0.6891, 0.6621], ["La", 0.3408, 0.3506, 0.6754], ["La", 0.9928, 0.8561, 0.8147], ["O", 0.6562, 0.9892, 0.7064], ["O", 0.8288, 0.6701, 0.641], ["O", 0.0695, 0.3821, 0.7743], ["O", 0.6543, 0.3053, 0.9649], ["O", 0.0094, 0.6426, 0.8189], ["O", 0.0077, 0.5051, 0.9635], ["La", 0.3629, 0.3832, 0.9299], ["O", 0.673, 0.0949, 0.9019], ["O", 0.8492, 0.8355, 0.6958], ["La", 0.4513, 0.7784, 0.7315], ["O", 0.8067, 0.1308, 0.9648], ["La", 0.071, 0.5, 0.7291], ["O", 0.1425, 0.3795, 0.8345], ["O", 0.339, 0.179, 0.9618]]}, "definitions": "The barrier for holes is the channel's valence edge less the insulator's, and that for electrons is the insulator's conduction edge less the channel's. By our own rule, the glass's valence edge passes over one filled level for every 20 anions, which in oxides usually puts it 0.2 to 0.7 eV under the highest, and with nitrogen can put it further. Its conduction edge passes over up to as many empty levels that are spread over fewer than ten atoms.", "run_times": ["r²SCAN and HSE06 on the channel's crystal (8 atoms): 8 s on 16 vCPUs (Intel Xeon).", "melt, quench and vibrations of the glass with PET-MAD, 6 runs (96 atoms): 672 to 782 s each on 4 vCPUs (Intel Xeon).", "r²SCAN relaxation of the glass in the DFT code, 6 runs (96 atoms): 94 to 1,003 s each on 16 vCPUs (AMD EPYC).", "levels of the glass in the DFT code, once with HSE06 and twice with dielectric-dependent PBE0, 6 runs (96 atoms): 298 to 543 s each on 16 vCPUs (AMD EPYC, Intel Xeon).", "melt and quench of the insulator on the channel with PET-MAD, 10 runs (264 atoms): 1,046 to 1,795 s each on 16 vCPUs (AMD EPYC).", "r²SCAN relaxation of the stack in the DFT code, 10 runs (360 atoms): 270 to 713 s each on 16 vCPUs (AMD EPYC, Intel Xeon)."]}